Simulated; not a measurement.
{"series": "exchange with a surface group, as the crystal changes (reaction: B(C₂H₅)₃(g) + H* → B(C₂H₅)₂* + C₂H₆(g); face: (0001); cover of the other sites: H)", "what_changes": "the crystal", "about": "These values are gathered from the members' own records, and the series may have further members that aren't given here. A pair of members is compared in the methods that have both. The methods disagree on it if two put it in opposite orders, each by more than any stated margin, and it's otherwise too close to tell if one is within that margin. Signs are counted likewise. A percentage is null where the mean size is within the margin. Agreement between methods doesn't show that they're right.", "quantities": [{"quantity": "the adsorption energy, in eV", "methods_and_checks": ["Plane-wave PAW DFT on slabs in the DFT code, with no zero-point terms. A learned potential proposed the structures, r²SCAN+rVV10 converged them, and any other method is a single point on those. This sort of step hasn't been checked against measurements. Where 17 of our saddles' energies from the gas were set against experiments, mostly for small molecules on silicon and metals, r²SCAN+rVV10 was off by 0.38 eV on average (70% of their mean size), and too low in 16. On the same structures the error was 0.30 eV (55%) in rev-vdW-DF2, 0.28 eV (51%) in RPBE. RPBE has no dispersion term, so can put a state that dispersion binds, as it does a large adsorbed molecule, far too high. The methods' agreement is therefore also counted without it."], "members": [{"member": "GaN, at a surface Ga atom, with one top atom in four uncovered", "note": "Its own record lists a doubt.", "r²SCAN+rVV10": -0.68, "HSE06-D3(BJ)": -0.8, "rev-vdW-DF2": -0.57, "RPBE": 0.46, "ωB97M-V": -0.79}, {"member": "InN, at a surface In atom, with one top atom in four uncovered", "r²SCAN+rVV10": -0.72, "HSE06-D3(BJ)": -0.88, "rev-vdW-DF2": -0.59, "RPBE": 0.51}], "agreement": {"margin": 0.03, "all methods but RPBE": {"on_each_member's_sign": {"agree": 2, "disagree": 0}, "on_each_pair's_order": {"agree": 0, "disagree": 0, "too_close_to_tell": 1}}, "all methods": {"on_each_member's_sign": {"agree": 0, "disagree": 2}, "on_each_pair's_order": {"agree": 0, "disagree": 1}}, "HSE06-D3(BJ) against r²SCAN+rVV10": {"on_each_member's_sign": {"agree": 2, "disagree": 0}, "on_each_pair's_order": {"agree": 1, "disagree": 0}, "mean_difference": -0.14, "mean_absolute_difference_as_percent_of_the_mean_size": 20.0, "mean_absolute_difference_in_changes_between_members_as_percent_of_their_mean_size": 100.0}, "rev-vdW-DF2 against r²SCAN+rVV10": {"on_each_member's_sign": {"agree": 2, "disagree": 0}, "on_each_pair's_order": {"agree": 0, "disagree": 0, "too_close_to_tell": 1}, "mean_difference": 0.12, "mean_absolute_difference_as_percent_of_the_mean_size": 17.1, "mean_absolute_difference_in_changes_between_members_as_percent_of_their_mean_size": 50.0}, "RPBE against r²SCAN+rVV10": {"on_each_member's_sign": {"agree": 0, "disagree": 2}, "on_each_pair's_order": {"agree": 0, "disagree": 1}, "mean_difference": 1.19, "mean_absolute_difference_as_percent_of_the_mean_size": 169.3, "mean_absolute_difference_in_changes_between_members_as_percent_of_their_mean_size": 225.0}}}, {"quantity": "the reaction energy, in eV", "methods_and_checks": ["Plane-wave PAW DFT on slabs in the DFT code, with no zero-point terms. A learned potential proposed the structures, r²SCAN+rVV10 converged them, and any other method is a single point on those. This sort of step hasn't been checked against measurements. Where 17 of our saddles' energies from the gas were set against experiments, mostly for small molecules on silicon and metals, r²SCAN+rVV10 was off by 0.38 eV on average (70% of their mean size), and too low in 16. On the same structures the error was 0.30 eV (55%) in rev-vdW-DF2, 0.28 eV (51%) in RPBE. RPBE has no dispersion term, so can put a state that dispersion binds, as it does a large adsorbed molecule, far too high. The methods' agreement is therefore also counted without it."], "members": [{"member": "GaN, at a surface Ga atom, with one top atom in four uncovered", "note": "Its own record lists a doubt.", "r²SCAN+rVV10": -0.69, "HSE06-D3(BJ)": -0.8, "rev-vdW-DF2": -0.52, "RPBE": 0.38, "ωB97M-V": -0.77}, {"member": "InN, at a surface In atom, with one top atom in four uncovered", "r²SCAN+rVV10": -0.62, "HSE06-D3(BJ)": -0.69, "rev-vdW-DF2": -0.61, "RPBE": -0.1}], "agreement": {"margin": 0.03, "all methods but RPBE": {"on_each_member's_sign": {"agree": 2, "disagree": 0}, "on_each_pair's_order": {"agree": 0, "disagree": 1}}, "all methods": {"on_each_member's_sign": {"agree": 1, "disagree": 1}, "on_each_pair's_order": {"agree": 0, "disagree": 1}}, "HSE06-D3(BJ) against r²SCAN+rVV10": {"on_each_member's_sign": {"agree": 2, "disagree": 0}, "on_each_pair's_order": {"agree": 1, "disagree": 0}, "mean_difference": -0.09, "mean_absolute_difference_as_percent_of_the_mean_size": 13.7, "mean_absolute_difference_in_changes_between_members_as_percent_of_their_mean_size": 57.1}, "rev-vdW-DF2 against r²SCAN+rVV10": {"on_each_member's_sign": {"agree": 2, "disagree": 0}, "on_each_pair's_order": {"agree": 0, "disagree": 1}, "mean_difference": 0.09, "mean_absolute_difference_as_percent_of_the_mean_size": 13.7, "mean_absolute_difference_in_changes_between_members_as_percent_of_their_mean_size": 228.6}, "RPBE against r²SCAN+rVV10": {"on_each_member's_sign": {"agree": 1, "disagree": 1}, "on_each_pair's_order": {"agree": 0, "disagree": 1}, "mean_difference": 0.795, "mean_absolute_difference_as_percent_of_the_mean_size": 121.4, "mean_absolute_difference_in_changes_between_members_as_percent_of_their_mean_size": 785.7}}}]}